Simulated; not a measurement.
{"formula": "Cs2IrBr2F4", "space_group": "I4/mmm", "property": "electric field gradients and quadrupole couplings", "method": {"name": "r²SCAN+rVV10", "program": "dft", "known_error": "These runs use the DFT code's usual PAW data, as the ground state did."}, "notes": ["The gradients are for atoms at rest. Vzz is the tensor's principal value of largest size. A coupling is the size of eQVzz/h, for the isotope's tabulated quadrupole moment Q (Stone, IAEA, INDC(NDS)-0833, 2021).", "Spin–orbit coupling is left out, which can move the gradients at and beside Ir. In our tests it moved some heavy elements' by next to nothing, and Bi's in Bi₂Se₃ by over half.", "The gradients are those of the magnetic state, whose order, uneven filling of the orbitals or slight distortion can give a site a gradient or an asymmetry that the structure's symmetry forbids. Where it makes a site's atoms differ, the largest is given. An NQR line leaves out the hyperfine field of that order, which would split it.", "The gradient at Ir depends on how its open d shell is filled, which spin–orbit coupling, left out here, can change. In our tests on four salts of Fe with nearly degenerate d orbitals, the splittings were mostly 1.6 to 3 times too large.", "The remaining notes are on the crystal's structure and ground state.", "Without a U, the gap in r²SCAN+rVV10 of a compound with moments on an open d shell can be several times too narrow.", "The magnetic orders were compared without spin–orbit coupling, which is strong on Ir, and can change which is lowest.", "r²SCAN+rVV10 can choose the wrong magnetic order, or give one to a crystal that really has none."], "caution": "The crystal's structure or ground state is in some doubt; see the notes after the results.", "structure": {"cell": {"a": 7.114, "c": 8.395}, "sites": [["Cs", "4d", 0, 0.5, 0.25], ["Ir", "2a", 0, 0, 0], ["Br", "4e", 0, 0, 0.296], ["F", "8h", 0.1926, 0.1926, 0]], "relaxed_in": "r²SCAN+rVV10", "starting_structure": "a calculated one, made by putting other elements into a structure from the Materials Project or the Crystallography Open Database and relaxing it with the learned potential PET-OMat"}, "values": {"sites": {"Cs": {"Vzz_1e21_V_per_m2": 9.21, "asymmetry": 0.0, "isotope": "133Cs", "quadrupole_coupling_size_MHz": 0.763, "highest_NQR_line_MHz": 0.164}, "Ir": {"Vzz_1e21_V_per_m2": -42.6, "asymmetry": 0.0, "Vzz_axis": "along c", "isotope": "191Ir", "quadrupole_coupling_size_MHz": 840, "highest_NQR_line_MHz": 420}, "Br": {"Vzz_1e21_V_per_m2": 45.4, "asymmetry": 0.0, "isotope": "79Br", "quadrupole_coupling_size_MHz": 339, "highest_NQR_line_MHz": 170}, "F": {"Vzz_1e21_V_per_m2": 15.9, "asymmetry": 0.54}}}, "ground_state": {"method": "r²SCAN+rVV10", "program": "dft", "energy_above_hull_meV_per_atom": 21, "magnetic_order": "ferromagnetic", "kind_of_order_is_decided_in_this_method": false}, "notes_on_the_results": {"notes": ["By Löwdin's projections in the DFT code, Ir's d orbitals hold 6.97 electrons, and dxy + dx²−y² − (dxz + dyz)/2 − dz² is −0.92, with z along the axis of Vzz. These counts move charge from anions to cations, so they compare only between sites with like neighbours, and to about 0.03 electron. A positive imbalance makes Vzz more positive, but uneven p orbitals, which aren't counted, often outweigh it.", "The gradient at Ir is less sure than the known error says.", "The remaining notes are on the crystal's structure and ground state.", "The magnetic order is undecided, since the lowest states are too close to rank with confidence.", "The gap depends on the order: in r²SCAN+rVV10 and on the same k-points, another state, with opposed spins and no net moment, has a gap that is 0.09 eV wider.", "We don't give the band gap with spin–orbit coupling, which is in doubt."]}, "run_times": {"this_property": ["r²SCAN+rVV10 single point with electric field gradients (9 atoms, 6×6×6 k-mesh, spin-polarised): 41 s on 4 vCPUs (Intel Xeon).", "r²SCAN+rVV10 single point (9 atoms, 6×6×6 k-mesh, spin-polarised): 32 s on 4 vCPUs (Intel Xeon).", "Together these used 4.9 vCPU-minutes."]}}